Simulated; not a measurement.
{"material": "amorphous As₃₈Se₃₆Te₂₆", "nominal_atomic_percent": {"As": 38.0, "Se": 36.0, "Te": 26.0}, "how_its_cells_were_made": "A learned potential (a NEP) cooled 6 melts of about 100 atoms (starting temperature 1200 K) at 0.7 K/ps, under 0.3 GPa, and another, PET-MAD, annealed them. VASP, in r²SCAN+rVV10 without spin, then relaxed each glass's atoms and volume at 0 K. The melts were cooled under a load, which was chosen to bring six trial glasses near their measured densities. So fast a quench leaves more disorder than a real glass has, and the composition may really crystallise or unmix.", "cell": "Number 1 of 6. One cell's values scatter about the glass's.", "atoms_in_the_cell": {"As": 38, "Se": 36, "Te": 26}, "structure": {"method": "A learned potential's quench, last relaxed in r²SCAN+rVV10 by our DFT code.", "cubic_cell_side_angstrom": 14.548, "positions_angstrom": {"As": [[2.78, 8.66, 0.38], [7.95, 10.03, 3.64], [13.4, 0.75, 8.04], [5.24, 0.69, 2.67], [2.58, 14.43, 7.89], [14.13, 10.0, 0.84], [11.28, 10.7, 6.33], [6.98, 12.0, 13.2], [10.75, 1.4, 10.37], [1.97, 4.79, 13.09], [9.32, 11.03, 10.4], [4.44, 0.18, 12.39], [11.87, 0.89, 13.76], [11.72, 13.47, 0.75], [8.54, 11.66, 0.59], [6.45, 5.26, 8.97], [13.67, 2.21, 1.76], [7.75, 9.96, 7.24], [8.09, 1.8, 6.27], [8.48, 6.91, 11.72], [12.03, 4.73, 3.21], [0.54, 10.67, 6.05], [5.92, 8.98, 4.68], [6.8, 8.03, 0.97], [0.57, 6.87, 10.78], [5.59, 8.08, 13.34], [2.06, 14.12, 10.34], [1.86, 10.57, 1.77], [11.91, 8.3, 12.99], [9.3, 14.31, 9.07], [7.12, 2.33, 10.17], [9.68, 6.8, 5.41], [3.83, 4.18, 1.92], [9.36, 5.81, 13.79], [0.38, 13.35, 7.49], [0.06, 2.11, 11.25], [12.24, 4.02, 9.06], [13.02, 7.7, 4.76]], "Se": [[0.53, 8.19, 14.13], [10.01, 9.13, 7.72], [0.49, 2.3, 8.85], [12.0, 14.3, 11.68], [3.69, 12.66, 11.32], [7.26, 5.69, 0.44], [0.27, 12.57, 9.81], [10.35, 7.73, 0.23], [11.63, 9.62, 4.14], [10.65, 7.47, 11.02], [6.06, 14.07, 14.02], [10.08, 0.5, 6.89], [8.17, 11.59, 5.5], [4.19, 10.04, 13.54], [13.04, 6.81, 2.52], [14.24, 1.31, 14.17], [13.03, 1.84, 5.93], [11.56, 10.61, 12.93], [6.35, 0.08, 6.73], [5.63, 0.46, 10.31], [7.33, 11.49, 9.05], [2.26, 3.13, 11.4], [0.39, 9.2, 10.74], [4.14, 4.55, 14.13], [7.71, 9.06, 12.55], [8.8, 12.87, 11.9], [10.84, 12.47, 9.14], [9.27, 13.95, 0.84], [11.89, 3.74, 1.04], [5.89, 4.19, 11.05], [2.79, 6.64, 11.79], [6.74, 11.54, 2.21], [13.27, 9.91, 7.48], [3.19, 1.83, 2.09], [12.52, 0.26, 2.62], [9.85, 4.53, 9.03]], "Te": [[1.67, 13.63, 4.26], [9.88, 4.4, 6.45], [8.88, 2.11, 12.11], [0.91, 6.27, 8.22], [7.1, 2.55, 2.33], [2.1, 12.67, 0.3], [0.9, 2.2, 5.16], [12.8, 4.04, 11.64], [8.77, 0.97, 3.85], [0.94, 8.54, 4.51], [5.82, 4.01, 5.17], [14.19, 11.88, 13.52], [1.41, 5.24, 2.15], [4.66, 1.25, 5.24], [4.06, 12.24, 7.51], [1.34, 4.92, 4.9], [12.75, 6.48, 8.3], [4.77, 7.82, 2.62], [9.49, 5.38, 3.2], [13.88, 12.06, 4.11], [7.05, 6.83, 5.77], [3.68, 8.02, 8.03], [3.55, 11.64, 4.79], [4.39, 4.42, 7.55], [5.96, 7.78, 9.63], [2.27, 10.15, 9.1]]}}, "density": {"method": "The volume that VASP's r²SCAN+rVV10 gave after the learned potential's quench.", "known_error": "It was about 4% under the measured density in 32 chalcogenide glasses and films.", "g_per_cm3": 4.86}, "thermal_conductivity": {"method": "Calculated by the harmonic theory of Allen and Feldman, in r²SCAN+rVV10 without spin, by our plane-wave PAW DFT code. That relaxed the cell's atoms again at its volume, to 0.003 eV/Å, and found its force constants by perturbation theory, at 300 eV and Γ. They were interpolated to 4×4×4 wavevectors, with the long-ranged forces of the Born charges. A mode's diffusivity sums its couplings to the others by the heat flux, and we gave that sum's delta function a Gaussian's standard deviation of 0.34 meV, which is four spacings of the lower half of the modes. The modes have Bose–Einstein statistics, and the structure is frozen at every temperature. Anharmonicity, the long free paths of sound waves, any electrons' heat and a film's interfaces are left out.", "known_error": "It usually reads low, and it failed its check on changes. For about 35 chalcogenide glasses and films at room temperature, it gave a median of about 0.75 of the measured value, and 0.6 to 1.15 for eight in ten. Most bulk selenides read about 0.7, as did Ge₂Sb₂Te₅, the best-measured film, while one laboratory's films and two Te-rich glasses mostly read high. It followed the changes among bulk Ge–Ga–Se glasses, but among like tellurides it did worse than assuming none. Other temperatures are unchecked, and many such glasses soften or crystallise below 600 K.", "cautions": ["Some of these results are doubtful; see the notes after them."], "at_300_k_w_per_m_k": 0.132, "along_x_y_and_z_at_300_k_w_per_m_k": [0.122, 0.129, 0.145], "by_temperature_w_per_m_k": {"100 K": 0.122, "150 K": 0.128, "200 K": 0.13, "250 K": 0.131, "300 K": 0.132, "400 K": 0.133, "500 K": 0.133, "600 K": 0.133}, "notes_on_the_results": {"cautions": ["In this cell, some interpolated modes away from Γ are imaginary, and are left out."]}}, "dielectric_response": {"method": "Perturbation theory in r²SCAN+rVV10 by our DFT code, on one shifted k-point, with the ions' part from the harmonic modes at Γ. One soft mode can dominate that part in a cell.", "known_error": "These weren't checked against measurements, and defect levels in a quenched cell's gap can inflate them. In 99 chalcogenide cells the electronic constant was a median 6% above that of a method in VASP, and the static one 9%. In this cell, the program warned that the k-points may be too few for this response.", "electronic_dielectric_constant": 10.6, "static_dielectric_constant": 15.6, "mean_born_charges_e": {"As": 1.38, "Se": -1.37, "Te": -0.12}}, "run_times": ["r²SCAN+rVV10 relaxation, perturbation theory with a field and Allen–Feldman sums in our DFT code (100 atoms): 1,301 s on 16 vCPUs (AMD EPYC)."]}